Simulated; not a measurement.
{"formula": "Na4CdU3N8", "space_group": "R-3m", "property": "point defect", "of": {"defect": "C on N's site", "site": ["N", "6c", 0, 0, 0.23]}, "method": {"name": "r²SCAN supercell at one k-point, searched from several starting structures in PBEsol, corrected for its size, and set against HSE06's band edges", "program": "VASP 6.6.1, with our DFT code for the band edges and the permittivity, our DFT code for the search for higher spins, and pydefect 0.10.1 for the correction", "known_error": "Twenty-four acceptors' levels were 0.26 eV from measured ones on average, and mostly too deep; formation energies were 0.5 eV off for Schottky and Frenkel pairs, nearly all in halides, and a like calculation of neutral oxygen vacancies was 0.8 eV off."}, "notes": ["The remaining notes are on the crystal's structure and ground state.", "One of its competing phases is an azide, and r²SCAN makes azides too stable beside N₂. So an azide can seem stable though the real one would release energy by giving off N₂.", "In our tests against measurement, r²SCAN bound U₂N₃ too strongly, by 0.12 to 0.15 eV per atom, though it had UN's formation energy right.", "With spin–orbit coupling a gap in r²SCAN is usually too narrow, so it needn't be nearer the real one than the gap without."], "caution": "Some of these results are doubtful; see the notes after them.", "values": {"host_band_gap_eV": 2.27, "stable_charges": null, "transition_levels": [{"charges": "+3/-1", "above_valence_band_eV": null, "below_conduction_band_eV": null}], "formation_energy_with_fermi_level_at_valence_band_top_eV": {"+3": null, "+2": 4.69, "+1": null, "-1": 6.45}, "formation_energy_with_fermi_level_in_mid_gap_eV": 5.32, "growth_for_these_energies": {"chemical_potentials_from_elements_at_0_K_eV": {"C": -2.15, "N": -0.07}, "in_equilibrium_with": ["the phases into which the crystal would decompose, in its place", "solid NaCd₂ (structure by analogy)", "solid Na₂Cd₁₁ from the Materials Project", "solid NaN₃ from the Materials Project", "solid Na₂CN₂ from the Materials Project"]}, "unpaired_electrons": {"+3": null, "-1": 0}}, "structure": {"cell": {"a": 6.901, "c": 16.82}, "sites": [["Na", "3a", 0, 0, 0], ["Na", "9e", 0.5, 0, 0], ["Cd", "3b", 0, 0, 0.5], ["U", "9d", 0.5, 0, 0.5], ["N", "6c", 0, 0, 0.23], ["N", "18h", 0.1482, 0.8518, 0.1037]], "relaxed_in": "r²SCAN", "starting_structure": "a calculated one from the Alexandria database"}, "ground_state": {"method": "r²SCAN", "program": "our DFT code", "energy_above_hull_meV_per_atom": 27, "magnetic_order": "none"}, "notes_on_the_results": {"notes": ["Charges from +3 to −1 were calculated, in a supercell of 64 atoms whose images lie 9.7 Å apart. There, at one mean-value k-point, away from Γ, VASP relaxed 21 defect structures with PBEsol, and then, with r²SCAN, the best at each charge that the defect held. A relaxation stops, often at its first step in the second functional, once it is predicted to gain under 4 meV more in the first or 8 meV in the second, and that gain is counted. One that runs out of steps may have up to 50 meV left. The size correction (after Kumagai and Oba) uses a static permittivity of 9 to 30 by axis. Of two sites it is on the one that is lowest at a charge of −1, by 0.05 eV in PBEsol. Its other charges were started only there, and on another site its levels may differ.", "Aligned by the mean electrostatic potential, HSE06's valence-band top lies 0.42 eV below r²SCAN's, and its conduction-band bottom 0.75 eV above r²SCAN's, whose gap is 1.10 eV with the supercell's settings. These values leave out spin–orbit coupling, which narrows the ground state's gap by 0.21 eV. Unless it is said below, a deep level stays put while those edges move, so its depth changes by that edge's shift.", "At a charge of −1, it has 3 U at 2.27 Å and 3 Na at 2.64 Å, where N had 3 U at 2.26 Å and 3 Na at 2.64 Å. At a charge of +3, with two unpaired electrons and 73% of the atoms' spin on two U, it has 1 N at 1.20 Å and 3 Na at 2.26 to 2.67 Å, where N had 3 U at 2.26 Å and 3 Na at 2.64 Å (of which 3 U are now 2.80 to 3.57 Å away), and lies 1.4 Å off the site, and one N atom has moved 3.1 Å towards the defect's site.", "By these energies the crystal can't form from N₂ at 1000 K and 1 bar (−1.03 eV for N), so, of the growths that its competing phases allow, the one that needs the least of that gas is taken, whether or not it is the best. These energies put the crystal 27 meV per atom above its competing phases of other formulas, which is within the functional's error, so it is taken as level with them, which narrows the chemical potentials' range or fixes them.", "Where a closed shell's last filled and first empty orbitals lay close in energy and were at least partly localised, our DFT code relaxed it in r²SCAN both without spin and as a triplet. For the charge of +1, where they lay 0.22 eV apart, the triplet was then relaxed in VASP too, and there it lies 0.30 eV lower than the closed shell, and so takes its place. The same test on that triplet gave a quintet, which was then relaxed in VASP too, and there it lies no higher or lower than the triplet. So the spin at +1 is unsure in r²SCAN. No state with opposed spins and no net moment was sought.", "The following capture's numbers are only for information, and aren't settled, since one of its two states is never stable. At a charge of 0 the defect can capture an electron from the conduction-band bottom, which frees 2.06 eV. The atoms then move, by 1.3 amu^½ Å in mass-weighted distance, and give 0.31 eV to phonons, so the emission peaks at 1.74 eV. Of that relaxation, 0.18 eV is the correction for the cell's size, mostly for the ions' polarisation beyond it. The motion and its forces are only those within the cell. By the forces that set off that motion, the phonons' mean energy is 57 meV, and so the Huang–Rhys factor is 5.5. That makes the band 0.31 eV wide at half its height in the cold, and 0.35 eV at 300 K. The two states' parabolas cross 2.4 eV up, which is the classical barrier to capture without light. Any error in HSE06's gap passes into these energies. This capture is at the level (0/−1), 0.22 eV above the valence-band top and 2.06 eV below the conduction-band bottom. That isn't among the levels above, since the state at a charge of 0 didn't come out stable. In that state the hole traps itself. 32% of its orbital is on one U, with 18% on one C and 13% in all on two more U nearby. The first U's 5 bonds to N, of 2.18 to 2.26 Å, change by between −0.06 and +0.04 Å, and its bond to C, of 2.27 Å, shortens by 0.07 Å.", "Much of the conduction-band bottom lies on U, whose 5f levels r²SCAN misplaces, so the defect's levels are less sure than usual.", "With the Fermi level at the valence-band top, the formation energy is 6.24 eV at a charge of 0. By these runs that charge is never stable.", "Each charge's spin was chosen at a k-point that splits degenerate levels, and in PBEsol unless another came close there or a triplet was run as above, so a higher one may be the true one. Only the nearest neighbours are listed, so longer bonds may be left out.", "With two or more holes, this defect may have a lower structure than the search found, since the atoms around it can then bond or move in more ways than were tried. So the values that this is likeliest to change aren't given, and the others are for the structures that were found.", "The remaining notes are on the crystal's structure and ground state.", "At its size, the gap in r²SCAN is typically 20 to 40% too narrow, by our tests, and can be under half the real one."]}, "run_times": {"this_property": ["Our DFT code, r²SCAN single point (16 atoms, 50 k-points): 9 s on 4 vCPUs (Intel Xeon).", "Our DFT code, HSE06 single point (16 atoms, 4×4×4 k-mesh): 36 s on 16 vCPUs (Intel Xeon).", "Our DFT code, r²SCAN single point with band energies (16 atoms, 108 k-points, bands at 4 k-points): 18 s on 4 vCPUs (Intel Xeon).", "Our DFT code, r²SCAN DFPT Γ-point phonons, permittivity and Born charges with their ground state (16 atoms, 98 k-points, 256-point k-mesh for the field's response in a reduced basis): 19 min on 16 vCPUs (Intel Xeon).", "pydefect, finite-size charge corrections, 29 runs: 2 to 4 s each on 4 vCPUs, summing to 68 s.", "Our DFT code, r²SCAN relaxation of a supercell's atoms, to compare its spins, 4 runs (64 atoms, 1 k-point): from 2.9 min (3 steps) to 23 min (spin-polarised, 17 steps) on 4 vCPUs (Intel Xeon), summing to 36 min.", "Its runs, timed or not, include those on the perfect crystal, and any on an element, but not those behind its hull of competing phases."]}}